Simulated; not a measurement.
{"formula": "Rb2TeBr6", "space_group": "I4/m", "property": "refractive index and optical absorption", "method": {"name": "r²SCAN+rVV10 by independent particles, moved to HSE06's gap, without excitons, local fields, phonons or spin–orbit coupling", "program": "dft", "known_error": "In our tests on 54 crystals with direct gaps over 1.2 eV, it missed the refractive index measured below the gap by 3% on average, while Abbe numbers were about a quarter too high, and absorption near the edge was often only half the measured."}, "notes": ["The onsets share the error of HSE06's gap. In our tests on 150 semiconductors to which it gave 1 to 4 eV, HSE06 missed the measured gap by 0.3 eV on average, and was up to about 1 eV too narrow in ionic ones.", "Coordinates of k are in the reciprocal axes of the conventional cell.", "The remaining notes are on the crystal's structure and ground state.", "The gap of a halide in r²SCAN+rVV10 is typically 25 to 35% too narrow, by our tests."], "caution": "Some of these results are doubtful; see the notes after them.", "values": {"refractive_index_at_long_wavelengths": 2.19, "electronic_permittivity": 4.81, "refractive_index_at_589_nm": 2.41, "refractive_index_at_589_nm_by_polarisation": {"across c": 2.41, "along c": 2.4}, "birefringence_at_long_wavelengths": 0.006, "birefringence_at_589_nm": 0.007, "abbe_number": null, "onset_of_direct_absorption_at_1_per_μm_eV": 2.86, "onset_above_band_gap_eV": 0.31, "onset_of_direct_absorption_at_10_per_μm_eV": 2.96, "direct_absorption_at_589_nm_per_μm": 0, "efficiency_of_an_ideal_solar_cell_0.5_μm_thick_by_direct_absorption_percent": 5.5}, "structure": {"cell": {"a": 7.484, "c": 10.95}, "sites": [["Rb", "4d", 0, 0.5, 0.25], ["Te", "2a", 0, 0, 0], ["Br", "4e", 0, 0, 0.248], ["Br", "8h", 0.2205, 0.287, 0]], "relaxed_in": "r²SCAN+rVV10", "starting_structure": "a calculated one from the Materials Project"}, "ground_state": {"method": "r²SCAN+rVV10", "program": "dft", "energy_above_hull_meV_per_atom": 0, "magnetic_order": "none"}, "notes_on_the_results": {"notes": ["Every transition is moved up by 0.43 eV, which makes the least direct gap 2.86 eV, as in HSE06. The band gap in HSE06 is 2.54 eV, and without phonons nothing is absorbed between the two.", "The transition across r²SCAN+rVV10's least direct gap, at the zone-boundary point k = (0.5, 0, 0.5), is allowed: its Kane energy 2|p|²/m is 1.58 eV, as a mean over polarisations (1.5 across c and 1.8 along c).", "Up to 10 eV, the mean ε₂, smoothed, has peaks of 8.7 at 3.7 eV, 6.9 at 4.7 eV and 6.1 at 8.7 eV.", "The mean index rises by 0.2455 from 656 to 486 nm, for an Abbe number of 5.7, which doesn't count, since with phonons the crystal would absorb some of that light across its indirect gap.", "Sunlight (AM1.5G) offers 5.7 mA/cm² above the band gap of 2.54 eV, of which a film 500 nm thick on a mirror, with no reflection at its front, absorbs 2.7 by direct transitions. With only the radiative loss of a perfect absorber with that gap, a film's efficiency would be 5.5%. With so indirect a gap a real film also absorbs with a phonon's help, as silicon does, and could be far more efficient.", "Spin–orbit coupling, which is left out, narrows the least direct gap by 0.12 eV, and may move the onsets by as much."]}, "run_times": {"this_property": ["HSE06 single point with band energies (9 atoms, 3×3×3 k-mesh, bands at 4 k-points): 18 s on 16 vCPUs (AMD EPYC).", "r²SCAN+rVV10 single point with independent-particle optics, 2 runs (9 atoms, 4×4×4 k-mesh): 25 s (1 k-point for the optics, 19 empty bands) and 2.0 min (53 empty bands) on 4 vCPUs (AMD EPYC).", "Together these used 15 vCPU-minutes."]}}